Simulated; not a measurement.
{"formula": "Cs2CN2", "space_group": "Immm", "property": "orbital make-up of the electronic states", "method": {"name": "r²SCAN+rVV10, with Löwdin's projections of the states", "program": "our DFT code", "known_error": "In our tests on 61 crystals, our DFT code and VASP agreed within 0.05 eV on a centre and 1 point on a share nine times in ten, but another choice of orbitals often changes a share by 10 to 60% of itself, and typically moves a centre by 0.1 eV, or by 0.3 for an early metal's d and 0.7 for a metal's p."}, "notes": ["Our DFT code projects the states on free atoms' orbitals, made orthogonal by Löwdin's method, and our own script averages over energy, so counts and shares are approximate.", "A shell's centre is the mean energy of the middle 80% of its filled states, over all its element's atoms, and its marks are the means around their 10% and 90% points. Its count includes its share of the bonds, so a formally empty shell has one too.", "What a shell has below the lowest energy that is counted, as in the 2s bands of N, O and F, is left out, so its count can be short.", "Energies are from the valence-band top, and states are counted down to −12 eV, or −17 for Cs 5p. A shell may have gaps between its marks, so its centre is a mean and needn't be a level. Weight in a distant band can pull a mark far out, and the centre too.", "The shares of the highest filled and the lowest empty state are means over any states that are degenerate with them. Those within 0.3 eV can differ, since a flatter band nearby can outweigh that state.", "The empty d shell of Cs isn't projected on, so the other atoms' shares take in part of that weight.", "These states are calculated without spin–orbit coupling, which would split Cs 5p.", "The remaining notes are on the crystal's structure and ground state.", "The gap in r²SCAN+rVV10 is typically 20 to 30% too narrow, by our tests."], "caution": "Some of these results are doubtful; see the notes after them.", "structure": {"cell": {"a": 4.789, "b": 7.072, "c": 8.084}, "sites": [["Cs", "4i", 0, 0, 0.2498], ["C", "2b", 0, 0.5, 0.5], ["N", "4h", 0, 0.3255, 0.5]], "relaxed_in": "r²SCAN+rVV10", "starting_structure": "a calculated one from the Alexandria database"}, "values": {"filled_shells": {"Cs 5p": {"electrons_per_atom": 5.9, "centre_eV": -8.42, "lower_mark_eV": -8.9, "upper_mark_eV": -7.4}, "C 2p": {"electrons_per_atom": 2.1, "centre_eV": -4.29, "lower_mark_eV": -6.5, "upper_mark_eV": -4.1}, "N 2p": {"electrons_per_atom": 4.1, "centre_eV": -2.48, "lower_mark_eV": -5.3, "upper_mark_eV": -0.4}}, "shares_within_0.3_eV_of_the_valence_band_top_percent": {"N 2p": 94, "the rest": 6}, "shares_within_0.3_eV_of_the_conduction_band_bottom_percent": {"N 2p": 1, "the rest": 99}, "shares_of_the_highest_filled_state_percent": {"N 2p": 95, "the rest": 5}, "shares_of_the_lowest_empty_state_percent": {"the rest": 100}}, "ground_state": {"method": "r²SCAN+rVV10", "program": "our DFT code", "energy_above_hull_meV_per_atom": 15, "magnetic_order": "none"}, "notes_on_the_results": {"notes": ["The highest energy at which Cs 5p holds most of the states is −7.83 eV, and the next band begins 2.75 eV above that.", "The rest of the states lies in shells that aren't named, such as most elements' outer s, or in no orbital, as between the atoms. At the conduction-band bottom it is so large that the named shells are a poor description. Most metals' empty p shells aren't projected on, so their neighbours' counts and shares take in part of that weight.", "The remaining notes are on the crystal's structure and ground state.", "The crystal lies 15 meV per atom above another structure of this formula, one built by analogy with a form of Rb₂CN₂, in space group C2/m."]}, "run_times": {"this_property": ["Our DFT code, r²SCAN+rVV10 single point with density of states (5 atoms, 6×6×6 k-mesh, 14×14×14 k-mesh for the density of states): 10 s on 16 vCPUs (AMD EPYC)."]}}